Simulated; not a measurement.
{"formula": "UFeAs2", "space_group": "P4/nmm", "property": "phonon-limited electrical resistivity", "method": {"name": "An attempt at harmonic phonons and their coupling to each spin's electrons by linear response in PBEsol, without spin–orbit coupling, and then at the Boltzmann equation with the spins held as they came out, whose result our own script scales to the converged plasma energies", "program": "dft"}, "notes": ["Magnons and disorder of the spins are left out. They add to the resistivity and mix the two spins' currents, the more so the nearer the ordering temperature is, which isn't calculated here. PBEsol treats the f electrons of U as ordinary band electrons, which is wrong where they are nearly localised. Spin–orbit coupling, which mixes the spins, is left out too, and may matter with U.", "These numbers are for spins that are held in order, which can itself make directions differ. If the real crystal orders only below 300 K, or not at all, then at 300 K its current isn't polarised, and any disordered moments may scatter more than the phonons do.", "It's in PBEsol since we don't run r²SCAN's linear response on magnets.", "The remaining notes are on the crystal's structure and ground state.", "A partly filled 5f shell has several states in r²SCAN, and a calculation can end in one that is up to 0.1 eV per atom above the lowest, with another gap and another ranking of the magnetic orders. In our tests, r²SCAN's volumes for metals with moments on uranium ran from 4% too small to 7% too large.", "DFT can miss strong correlation in the 5f bands of uranium, so the real states at the Fermi level may be quite different.", "In square sheets of Fe in tetrahedra, r²SCAN gives moments that are too large, and often a gap. Real crystals with such sheets are mostly metals, with smaller moments or, as in FeSe and LiFeAs, no magnetic order.", "r²SCAN can give a metal moments that are too large, or that the real one lacks, and can choose the wrong order."], "caution": "Some of these results are doubtful; see the notes after them.", "structure": {"origin_choice": 2, "cell": {"a": 3.966, "c": 9.575}, "sites": [["U", "2c", 0.25, 0.25, 0.2634], ["Fe", "2a", 0.75, 0.25, 0], ["As", "2b", 0.75, 0.25, 0.5], ["As", "2c", 0.25, 0.25, 0.8374]], "relaxed_in": "r²SCAN", "starting_structure": "a calculated one from the Materials Project"}, "values": {"resistivity_300K_microohm_cm": null}, "ground_state": {"method": "r²SCAN", "program": "dft", "energy_above_hull_meV_per_atom": 0, "magnetic_order": "antiferromagnetic"}, "notes_on_the_results": {"notes": ["No value is given. PBEsol loses or turns 86% of its moments, so the response would be of another state than the ground state's. Either state may be the real one.", "Its moments change by 32% with the smearing and k-points of the linear response, so they are too fragile for it. The run's numbers follow all the same. They may be far off.", "The DFT code relaxed the crystal again in PBEsol, starting from the ground state's magnetic order, where its volume is 11.7% smaller, its cell's proportions change by 10% and its atoms move by up to 0.20 Å. The moments within its atoms' spheres are 84% below the ground state's. Linear response gave its harmonic phonons and their coupling to each spin's electrons, on a mesh that stands for a supercell 12 Å wide.", "With the spins held as they came out, the Boltzmann equation gives a perfect crystal 124 μΩ cm from phonons at 300 K, as the inverse of its mean conductivity. It is 92.8 in the plane of a and b, and 381 along c. The mean free path, weighted by the current, is 1.64 nm. That is so short that a real crystal's resistivity would begin to saturate.", "Carriers, in PBEsol: those of each spin have a plasma energy of 1.49 eV and 0.63 states per eV per atom, with λ = 0.48 and λ_tr = 0.49. λ_tr counts each collision by how much it turns the current.", "The two spins conduct alike along every direction, so the current isn't polarised.", "By Drude's formula, the resistivity is scaled from the plasma energies on the Fermi surface's mesh to the converged ones. On half as many points along each axis of that mesh, it differs by up to 2%. For any spin that carries much of the current, the full mesh's density of states is within 3% of the converged one. The phonons' own mesh wasn't refined. The phonons were calculated directly at none of the wavevectors that would double the magnetic cell, so an instability there could be missed.", "The remaining notes are on the crystal's structure and ground state.", "The ground state's moments on uranium are the spins alone, without the orbital moments that spin–orbit coupling brings. The real moments on uranium, and their order, may be quite different, and in many such metals they vanish."], "on_the_method": {"known_error": "It leaves out magnons and disorder of the spins, and in our tests it gave 0.24 to 0.79 times the measured resistivities of seven magnets that are ordered at 300 K, and Fe's current a polarisation of 21%, against 77% measured in a film (arXiv:2412.20531), but no crystal in those tests has f electrons among its bands. Those runs had passed the checks that this one failed."}}, "run_times": {"this_property": ["PBEsol single point, 2 runs (16 atoms, spin-polarised): 7 s (32 k-points) and 74 s (324 k-points) on 4 vCPUs.", "PBEsol relaxation, 2 runs (16 atoms, spin-polarised): 46 s (196 k-points, 2 steps) and 2.1 min (128 k-points, 13 steps) on 16 vCPUs.", "PBEsol DFPT electron–phonon coupling with its ground state and Boltzmann resistivity (16 atoms, 243 k-points, 9-point q-mesh, 4,608-point fine k- and q-mesh, spin-polarised): 5.2 h on 60 vCPUs (Intel Xeon).", "Together these used 311 vCPU-hours."]}}